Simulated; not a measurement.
{"formula": "C13H15NO3", "space_group": "P-1", "property": "effective masses", "method": {"name": "r²SCAN+rVV10 without spin–orbit coupling or phonons, as the bare bands' conductivity masses, averaged over each edge's carriers at 300 K", "program": "The DFT code and BoltzTraP2 26.3.1"}, "notes": ["A carrier's mass is the harmonic mean over directions.", "The distance to the next band is the least at one k-point, among the states within 0.1 eV of the edge.", "A density-of-states mass gives the effective density of states at 300 K, and can lie under the conductivity mass where a band isn't parabolic.", "Values are capped at 50 mₑ. A heavier mass is only rough, and the interpolation's noise can make it far too light.", "Coordinates of k are in the reciprocal axes of the conventional cell.", "The remaining notes are on the crystal's structure and ground state.", "In a crystal of molecules, the gap in r²SCAN+rVV10 was typically 35 to 45% narrower than by G₀W₀ in our tests."], "structure": {"cell": {"a": 5.048, "b": 10.274, "c": 11.39, "alpha": 106.71, "beta": 102.07, "gamma": 93.82}, "sites": [["C", "2i", 0.0159, 0.23, 0.1593], ["C", "2i", 0.0221, 0.3549, 0.2742], ["C", "2i", 0.0432, 0.4921, 0.2524], ["C", "2i", 0.161, 0.4905, 0.856], ["C", "2i", 0.1719, 0.8753, 0.8331], ["C", "2i", 0.19, 0.1681, 0.5229], ["C", "2i", 0.2346, 0.5939, 0.3297], ["C", "2i", 0.227, 0.6791, 0.674], ["C", "2i", 0.3059, 0.8291, 0.7379], ["C", "2i", 0.3499, 0.0478, 0.3484], ["C", "2i", 0.4359, 0.0563, 0.8333], ["C", "2i", 0.4429, 0.7983, 0.1269], ["C", "2i", 0.4747, 0.943, 0.736], ["H", "2i", -0.0223, 0.1295, 0.4737], ["H", "2i", 0.134, 0.558, 0.9451], ["H", "2i", 0.1368, 0.3852, 0.8586], ["H", "2i", 0.2063, 0.3519, 0.3438], ["H", "2i", 0.1759, 0.651, 0.5712], ["H", "2i", 0.1948, 0.0799, 0.9645], ["H", "2i", 0.2082, 0.2738, 0.5821], ["H", "2i", 0.2457, 0.6963, 0.3208], ["H", "2i", 0.2205, 0.7893, 0.1097], ["H", "2i", 0.2645, 0.1031, 0.5795], ["H", "2i", 0.3824, 0.578, 0.4067], ["H", "2i", 0.3716, 0.5177, 0.8516], ["H", "2i", 0.3934, 0.6226, 0.7016], ["H", "2i", 0.4988, 0.2593, 0.958], ["H", "2i", 0.512, 0.7526, 0.2015], ["O", "2i", 0.1588, 0.2273, 0.083], ["O", "2i", 0.2157, 0.9432, 0.345], ["O", "2i", 0.355, 0.1703, 0.4344], ["N", "2i", 0.2549, 0.0136, 0.8908]], "relaxed_in": "r²SCAN+rVV10", "starting_structure": "a measured one from the Crystallography Open Database"}, "values": {"electron_mass_mₑ": 40, "electron_masses_by_direction_mₑ": {"at 22° from the normal to the ac plane": 22, "at 4° from c": 40, "at 26° from a": "over 50"}, "electron_density_of_states_mass_mₑ": 13, "effective_density_of_conduction_states_at_300_K_per_cm3": 1.2e+21, "conduction_bottom_at": "zone-boundary point k = (0.5, 0, 0)", "distance_to_the_next_conduction_band_eV": 0.08, "hole_mass_mₑ": 7.1, "hole_masses_by_direction_mₑ": {"at 2° from a": 2.9, "at 11° from [111]": 18, "at 7° from [01−1]": "over 50"}, "hole_density_of_states_mass_mₑ": 5.9, "effective_density_of_valence_states_at_300_K_per_cm3": 3.6e+20, "valence_top_at": "zone-boundary point k = (0.5, 0, 0)", "distance_to_the_next_valence_band_eV": 0.04}, "ground_state": {"method": "r²SCAN+rVV10", "program": "dft", "energy_above_hull_meV_per_atom": 177, "magnetic_order": "none"}, "notes_on_the_results": {"notes": ["Electrons, whose edge lies at the zone-boundary point k = (0.5, 0, 0): 22.1 mₑ at 22° from the normal to the ac plane, 40.3 at 4° from c and 200 at 26° from a, with a harmonic mean of 40.1. Their density-of-states mass, with all bands and valleys, is 13.0 mₑ. At the edge's own wavevector, the next band lies 0.15 eV higher. Among the states within 0.1 eV of the edge, that vertical distance falls to about 0.08 eV.", "Holes, whose edge lies at the zone-boundary point k = (0.5, 0, 0): 2.86 mₑ at 2° from a, 17.6 at 11° from [111] and 70 at 7° from [01−1], with a harmonic mean of 7.12. Their density-of-states mass, with all bands and valleys, is 5.93 mₑ. At the edge's own wavevector, the next band lies 0.16 eV lower. Among the states within 0.1 eV of the edge, that vertical distance falls to about 0.04 eV.", "The remaining notes are on the crystal's structure and ground state.", "Its volume ends 9% smaller than in the measured structure from which it began. The calculation leaves out thermal and zero-point expansion."], "on_the_method": {"known_error": "We have no test on crystals of molecules or on bands as narrow as its electrons' and holes', whose masses depend strongly on the functional, and whose real carriers often hop as small polarons."}}, "run_times": {"this_property": ["r²SCAN+rVV10 single point with band energies, 4 runs (64 atoms, 20 k-points): from 20 s (bands at 189 k-points) to 37 s (bands at 58 k-points) on 16 vCPUs, summing to 1.9 min.", "BoltzTraP2, band interpolation and Boltzmann transport (64 atoms, 6 bands, 219 irreducible k-points): 3 s on 4 vCPUs (AMD EPYC).", "Together these used 31 vCPU-minutes."]}}